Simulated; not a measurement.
{"formula": "Rb5AuO2", "space_group": "Cmcm", "property": "orbital make-up of the electronic states", "method": {"name": "r²SCAN+rVV10, with Löwdin's projections of the states", "program": "our DFT code", "known_error": "In our tests on 61 crystals, our DFT code and VASP agreed within 0.05 eV on a centre and 1 point on a share nine times in ten, but another choice of orbitals often changes a share by 10 to 60% of itself, and typically moves a centre by 0.1 eV, or by 0.3 for an early metal's d and 0.7 for a metal's p."}, "notes": ["Our DFT code projects the states on free atoms' orbitals, made orthogonal by Löwdin's method, and our own script averages over energy, so counts and shares are approximate.", "A shell's centre is the mean energy of the middle 80% of its filled states, over all its element's atoms, and its marks are the means around their 10% and 90% points. Its count includes its share of the bonds, so a formally empty shell has one too.", "What a shell has below the lowest energy that is counted, as in the 2s bands of N, O and F, is left out, so its count can be short.", "Energies are from the valence-band top, and states are counted down to −12 eV, or −17 for Rb 4p. A shell may have gaps between its marks, so its centre is a mean and needn't be a level. Weight in a distant band can pull a mark far out, and the centre too.", "The shares of the highest filled and the lowest empty state are means over any states that are degenerate with them. Those within 0.3 eV can differ, since a flatter band nearby can outweigh that state.", "These states are calculated without spin–orbit coupling, which would split Au 5d and Rb 4p."], "caution": "Some of these results are doubtful; see the notes after them.", "structure": {"cell": {"a": 5.682, "b": 12.494, "c": 13.954}, "sites": [["Rb", "4c", 0, 0.2015, 0.25], ["Rb", "8f", 0, 0.0537, 0.6152], ["Rb", "8f", 0, 0.3398, 0.527], ["Au", "4c", 0, 0.4898, 0.25], ["O", "8f", 0, 0.1455, 0.0585]], "relaxed_in": "r²SCAN+rVV10", "starting_structure": "a calculated one from the Alexandria database"}, "values": {"filled_shells": {"Rb 4p": {"electrons_per_atom": 6.0, "centre_eV": -11.21, "lower_mark_eV": -11.7, "upper_mark_eV": -10.7}, "Au 5d": {"electrons_per_atom": 10.0, "centre_eV": -3.42, "lower_mark_eV": -3.5, "upper_mark_eV": -3.4}, "O 2p": {"electrons_per_atom": 5.4, "centre_eV": -0.35, "lower_mark_eV": -0.7, "upper_mark_eV": -0.1}}, "shares_within_0.3_eV_of_the_valence_band_top_percent": {"O 2p": 91, "the rest": 9}, "shares_within_0.3_eV_of_the_conduction_band_bottom_percent": {"O 2p": 12, "the rest": 88}, "shares_of_the_highest_filled_state_percent": {"O 2p": 93, "the rest": 7}, "shares_of_the_lowest_empty_state_percent": {"O 2p": 17, "the rest": 83}}, "ground_state": {"method": "r²SCAN+rVV10", "program": "our DFT code", "energy_above_hull_meV_per_atom": 56, "magnetic_order": "none"}, "notes_on_the_results": {"notes": ["The highest energy at which Rb 4p holds most of the states is −10.56 eV, and the next band begins 7.05 eV above that.", "The rest of the states lies in shells that aren't named, such as most elements' outer s, or in no orbital, as between the atoms. At the conduction-band bottom it is so large that the named shells are a poor description. Most metals' empty p shells aren't projected on, so their neighbours' counts and shares take in part of that weight.", "The remaining notes are on the crystal's structure and ground state.", "In our tests on compounds of Rh, Ir, Pd, Pt or Au with oxygen or a halogen, so narrow a gap in r²SCAN+rVV10 was typically 45 to 65% narrower than HSE06's, which may itself be too wide."]}, "run_times": {"this_property": ["Our DFT code, r²SCAN+rVV10 single point with density of states (16 atoms, 108 k-points, 484-point k-mesh for the density of states): 51 s on 16 vCPUs (Intel Xeon)."]}}